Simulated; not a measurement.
{"formula": "NbVFe2Sb2", "space_group": "Pm", "property": "band gap", "method": {"name": "HSE06, without phonons or spin–orbit coupling", "program": "dft", "known_error": "In our tests on 44 magnetic insulators of 3d metals, HSE06 missed the measured gap, mostly an edge of absorption, by 0.7 eV on average, and was usually too wide."}, "notes": ["The least direct gap is taken within one spin.", "HSE06 can open a false gap in a magnetic chalcogenide, pnictide or intermetallic compound of V, Cr, Fe, Co or Ni that is really a metal, or make a real gap far too wide: in one of our tests three times the measured one.", "HSE06 with spin–orbit coupling isn't set up here for magnets.", "Spin–orbit coupling, which is left out, may change this gap.", "Coordinates of k are in the reciprocal axes of the conventional cell.", "The remaining notes are on the crystal's structure and ground state.", "r²SCAN puts the magnetic metals Cr, Fe and Co too low in energy beside many of their compounds, so one that has been made can seem unstable, most of all where that element is among its competing phases.", "r²SCAN can give a metal moments that are too large, or that the real one lacks, and can choose the wrong order."], "caution": "Some of these results are doubtful; see the notes after them.", "structure": {"cell": {"a": 8.298, "b": 4.152, "c": 12.445, "beta": 109.44}, "sites": [["Nb", "1a", 0, 0, 0], ["Nb", "1a", 0.2499, 0, 0.4994], ["Nb", "1a", 0.5014, 0, 0.0008], ["Nb", "1b", 0.1251, 0.5, 0.749], ["V", "1a", 0.7513, 0, 0.501], ["V", "1b", 0.3755, 0.5, 0.2513], ["V", "1b", 0.6275, 0.5, 0.7514], ["V", "1b", 0.8759, 0.5, 0.2503], ["Fe", "1a", 0.0593, 0, 0.6229], ["Fe", "1a", 0.3148, 0, 0.1278], ["Fe", "1a", 0.5667, 0, 0.6257], ["Fe", "1a", 0.8141, 0, 0.1284], ["Fe", "1b", 0.1878, 0.5, 0.3728], ["Fe", "1b", 0.4409, 0.5, 0.874], ["Fe", "1b", 0.687, 0.5, 0.3753], ["Fe", "1b", 0.9341, 0.5, 0.8739], ["Sb", "1a", 0.1257, 0, 0.2501], ["Sb", "1a", 0.3794, 0, 0.7493], ["Sb", "1a", 0.6263, 0, 0.2529], ["Sb", "1a", 0.8719, 0, 0.7485], ["Sb", "1b", 0.2517, 0.5, 0.0021], ["Sb", "1b", 0.5039, 0.5, 0.5009], ["Sb", "1b", 0.7511, 0.5, 0.0017], ["Sb", "1b", 0.9958, 0.5, 0.4972]], "relaxed_in": "r²SCAN", "starting_structure": "a calculated one from the Open Quantum Materials Database"}, "values": {"band_gap_eV": 0.19, "gap_type": "indirect", "valence_top_at": "zone-boundary point k = (0, 0.5, 0)", "conduction_bottom_at": "zone-boundary point k = (0, 0.5, 0.5)", "least_direct_gap_eV": 0.24, "least_direct_gap_at": "zone-boundary point k = (0, 0.5, 0.5)", "band_gap_with_spin_orbit_eV": null}, "ground_state": {"method": "r²SCAN", "program": "dft", "energy_above_hull_meV_per_atom": 53, "band_gap_eV": 0.0, "band_gap_with_spin_orbit_eV": 0.0, "magnetic_order": "ferrimagnetic", "kind_of_order_is_decided_in_this_method": false}, "notes_on_the_results": {"notes": ["At their nearest, the two edges' k-points lie 0.27 Å⁻¹ apart.", "Both edges belong to the spin of the positive moments.", "The moments change markedly in HSE06: one on Fe is 1.69 μB, against 0.33 μB in r²SCAN.", "The remaining notes are on the crystal's structure and ground state.", "The ground state's bands, in r²SCAN, touch or overlap only slightly, and that functional can close a real gap."]}, "run_times": {"this_property": ["HSE06 single point with band energies, 2 runs (24 atoms, 50 k-points, spin-polarised): 4.6 min (bands at 5 k-points) and 4.8 min (bands at 8 k-points) on 32 vCPUs (AMD EPYC).", "HSE06 single point (24 atoms, 50 k-points, spin-polarised): 3.2 min on 32 vCPUs (AMD EPYC).", "Together these used 6.7 vCPU-hours."]}}